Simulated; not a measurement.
{"formula": "K3Dy2YTe6", "space_group": "C2/m", "property": "vacancy", "of": {"defect": "Te vacancy", "site": ["Te", "4i", 0.2365, 0, 0.7115], "charge": 0}, "method": {"name": "r²SCAN+rVV10 supercell, relaxed in a fixed cell", "program": "our DFT code", "known_error": "In 25 pure metals the vacancy's energy was 0.3 eV from the measured one on average and up to 1.1 eV off, and five vacancies other than O's in compounds with a gap were 0.2 to 1.1 eV too low; no alloy or metallic compound was checked, and of magnetic compounds only two oxides, whose O vacancies were 0.3 and 0.9 eV too high."}, "notes": ["It is in a supercell of 60 atoms that repeats every 13.1 Å.", "The 4f electrons of Dy are held in the core, so a vacancy's electrons or holes can't change their number here. If they do in the real crystal, the vacancy takes less energy.", "In the compound the chemical potential of Te is at most its element's, and wherever it is lower, the vacancy costs less by as much.", "Only the neutral defect was calculated, though in a crystal with a gap a charged one may cost less.", "An element's sites are numbered in the order in which the structure lists them.", "The values leave out spin–orbit coupling.", "The remaining notes are on the crystal's structure and ground state.", "Dy is calculated as trivalent, with its 4f electrons held in the core, so their moment and levels are left out. Its PAW file is pslibrary's, regenerated with an added f projector that was set by agreement with VASP.", "The gap in r²SCAN+rVV10 is typically 20 to 30% too narrow, by our tests.", "With spin–orbit coupling a gap in r²SCAN+rVV10 is usually too narrow, so it needn't be nearer the real one than the gap without.", "The ground state's values with spin–orbit coupling are our DFT code's without it, plus the changes that VASP finds in r²SCAN, since our DFT code can't add it with our PAW files that hold 4f electrons in the core."], "caution": "The crystal's structure or ground state is in some doubt; see the notes after the results.", "structure": {"cell": {"a": 7.717, "b": 13.366, "c": 8.498, "beta": 107.62}, "sites": [["K", "2a", 0, 0, 0], ["K", "4g", 0, 0.3335, 0], ["Dy", "4h", 0, 0.1667, 0.5], ["Y", "2d", 0, 0.5, 0.5], ["Te", "4i", 0.2365, 0, 0.7115], ["Te", "8j", 0.2375, 0.333, 0.7116]], "relaxed_in": "r²SCAN+rVV10", "starting_structure": "a calculated one from the Alexandria database"}, "values": {"formation_energy_with_its_atom_put_in_its_element_eV": 4.52, "the_same_with_no_atom_moved_eV": 4.56, "element_as": "trigonal Te (space group P3_121)", "change_of_net_moment_without_4f_moments_muB": 0.0}, "ground_state": {"method": "r²SCAN+rVV10", "program": "our DFT code", "energy_above_hull_meV_per_atom": 0, "magnetic_order_without_4f_moments": "none"}, "notes_on_the_results": {"notes": ["Of the sites that DFT relaxed, the cheapest is Te1.", "Relaxing moves the nearest atoms: 2 Dy by 0.04 Å inwards; 1 Y by 0.04 Å inwards; 3 K by 0.07 Å inwards.", "The crystal's gap in r²SCAN+rVV10 is 1.56 eV, and the vacancy leaves 2.0 electrons in levels about 0.1 eV under the conduction band. In so small a cell, the vacancy's energy can lie 0.5 eV from a lone one's.", "A learned potential (PET-OMat) gave DFT its first guesses, and found no other low minimum by pushing the atoms around this vacancy. Also relaxed: Te2, at the same energy (its largest move is K's 0.08 Å and its highest filled level lies about 1.4 eV above the valence band).", "The remaining notes are on the crystal's structure and ground state.", "The ground state's band edges weren't searched for again with spin–orbit coupling, so its gap with that may be too wide."]}, "run_times": {"this_property": ["The learned potential PET-OMat, relaxations of a supercell with a vacancy (59 atoms, 2 defect positions): 40 s on 16 vCPUs (AMD EPYC).", "Our DFT code, r²SCAN+rVV10 relaxation in a fixed cell, 3 runs (4 k-points): from 21 s (60 atoms, 4 steps) to 32 s (59 atoms, 6 steps) on 16 vCPUs (AMD EPYC), summing to 82 s.", "Our DFT code, r²SCAN+rVV10 single point, 8 runs (59 atoms): from 13 s (4 k-points) to 3.0 min (4 k-points, spin-polarised) on 16 vCPUs, summing to 9.0 min.", "Our DFT code, r²SCAN+rVV10 single point, 2 runs (12 atoms): 17 s (20 k-points) and 25 s (40 k-points) on 4 vCPUs (Intel Xeon).", "Together these used 3.0 vCPU-hours.", "Its runs, timed or not, include those on the perfect crystal, but not any shared ones behind its element's energy."]}}